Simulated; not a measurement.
{"property": "XPS core-level shifts at a defect", "host": "zinc-blende GaAs", "formula": "GaAs", "space_group": "F-43m", "defect": "B on a site of Ga next to an interstitial H", "symbol": "B_Ga–H_i(+1)", "charge": 1, "series": ["Core-level shifts of B in zinc-blende GaAs", "Core-level shifts of the host's atoms around a guest on a site of Ga next to an interstitial H in zinc-blende GaAs"], "method": "Every value is calculated by DFT, and not measured, in the plane-wave PAW program VASP 6.6.1. The cell has 216 sites, on a lattice from r²SCAN in our DFT code, with one mean-value k-point, a cutoff of 410 eV, a finer grid for the density than usual and the PAW files As_GW, B_GW, Ga_GW and H. The Ga that gets a hole has Ga_d_GW instead, whose d shell is in the valence, both with the hole and without, but not in the relaxation or the table of atoms. The start is the lowest state of this charge in an earlier search of many sites, shapes and spins, in r²SCAN and HSE06. Its relaxation is in the meta-GGA r²SCAN, as a closed shell. That state's bonds, charges and core levels are used to choose at most three atoms, within 5.5 Å of the defect. On that structure, r²SCAN, the screened hybrid HSE06 and the GGA PBEsol give each one's binding energy as the difference of two total energies (ΔSCF), without and with a whole core hole. Its electron leaves the cell, the valence electrons relax, and the atoms and the other core electrons are held. The hole has no spin, and there is no spin–orbit coupling. Such an energy holds a constant of the PAW file, so only its shift is given, from a reference in the same supercell. Our own code aligns each cell with the perfect one by its far atoms' core levels, and takes out the potential of a charged defect's images, as Kumagai and Oba's point charges (Phys. Rev. B 89, 195205) in the crystal's calculated static permittivity. Bader charges are from critic2, with the smooth valence density summed in the whole density's basins, so they can differ from all-electron ones. The warm-ups start from neutral atoms' density, which in a charged cell draws a harmless warning from VASP's mixer (BRMIX).", "definitions": "A positive shift is to a higher binding energy. It's that between two peaks of one sample, with one Fermi level, in the limit of few defects. A defect that moves the Fermi level also moves all the peaks together, which isn't counted. A charged defect's own potential is counted, with no screening by free carriers or by a nearby defect of the other sign. The initial-state part is from the Kohn–Sham core level in the ground state, and the screening part is the rest, which is negative where the electrons screen the hole better than at the reference. The final state is the one that an SCF with a closed shell reached, and there are no satellites, widths or intensities. Few atoms lie beside a dilute defect, so a shift doesn't show that its peak could be seen. A small v is a vacancy.", "lab_check": "This method missed its lab check, whose mark was a mean miss of 25%. On 36 shifts of a host's atom with one or two known bonds changed, r²SCAN's mean miss was 0.63 eV, or 56% of the measured shifts' mean size (59% in HSE06 and 52% in PBEsol). Of the 34 that were measured at 0.3 eV or more, it gave 33 the right sign and 1 almost no shift, but it gave the smaller shift of Si–H in silicon the wrong sign. All are lines of O, C, Si, Ge or As, so no metal's line was checked, and none was measured at a lone defect in a bulk crystal. They are of the same bond at a surface, at an interface or in a film, where its strain, screening and charge differ. Our shift was too large in 13 of the 14 where our defect was charged (mostly O–H), and too small in 15 of the 22 where it was neutral. On 6 shifts between two forms of a guest, mostly in heavily doped or implanted samples, r²SCAN's mean miss was 2.55 eV (89%), with every sign right. Most of that miss is from two shifts in SiO₂ between forms of opposite charge, which it made about 2.5 times too large.", "known_error": "In our tests in r²SCAN, a cell about twice as large moved 35 shifts at 16 charged defects by a mean 0.02 eV (1.5% of their mean size) and at most 0.08, and 12 shifts at 6 neutral ones by a mean 0.04 eV (6%) and at most 0.15, at a deep defect in silicon. A cutoff of 600 eV with harder PAW files for the light elements moved 20 shifts by a mean 0.01 eV (0.7%). Like atoms' core levels in the perfect cells differ by up to 0.04 eV, and mostly by under 0.01, so a shift of under 0.1 eV means little. Searching 61 defects again, with three times the random moves, found a lower state at 7 of their 183 stable charges (4%).", "notes": ["H has no core level.", "With one k-point, atoms that should be alike beside a deep defect in silicon can differ in their places and shifts, and the most shifted of them is the one given. This host's narrow gap probably gives it the same error.", "In our test on one pair of gas molecules, the frozen core of this PAW file for B made the B 1s shift 7% larger than all-electron ΔSCF's in PySCF.", "This PAW file for As freezes the shallow 3d shell that holds the hole, which can put its shifts off, above all beside O or F. "], "lines": [{"line": "B 1s", "atom": "B1", "which": "the defect's own B", "neighbours_in_r²SCAN": "4 As at 2.14 to 2.17 Å", "Bader_charge_in_r²SCAN_e": 0.24, "against": "the line of B_Ga(0) in the same crystal", "shift_eV": {"r²SCAN": 0.21, "HSE06": 0.21, "PBEsol": 0.19}, "agreement_between_methods": "The three methods agree on the sign. They span 0.02 eV, or 10% of their mean size.", "parts_in_r²SCAN_eV": {"initial_state": 0.18, "screening": 0.03}, "alignment_and_images_included_in_r²SCAN_eV": 0.17, "reference_sites_in_r²SCAN": [{"neighbours": "4 As at 2.17 Å", "Bader_charge_e": 0.25}]}, {"line": "As 3d", "atom": "As3", "which": "an As that is bonded to H, and is on or near a site of its own, 1.5 Å from the nearest part of the defect", "neighbours_in_r²SCAN": "1 H at 1.54 Å, 1 B at 2.14 Å and 2 Ga at 2.53 Å", "Bader_charge_in_r²SCAN_e": -0.11, "against": "the line of As in the perfect crystal", "shift_eV": {"r²SCAN": 1.11, "HSE06": 1.14, "PBEsol": 0.97}, "agreement_between_methods": "The three methods agree on the sign. They span 0.17 eV, or 16% of their mean size.", "parts_in_r²SCAN_eV": {"initial_state": 1.02, "screening": 0.09}, "alignment_and_images_included_in_r²SCAN_eV": 0.15, "reference_sites_in_r²SCAN": [{"neighbours": "4 Ga at 2.45 Å", "Bader_charge_e": -0.67}]}, {"line": "Ga 2p", "atom": "Ga4", "which": "the Ga whose bonds the defect changes most, or one of several such, which is on or near a site of its own, 1.9 Å from the nearest part of the defect", "neighbours_in_r²SCAN": "1 H at 1.92 Å and 3 As at 2.39 to 2.40 Å", "Bader_charge_in_r²SCAN_e": 0.65, "against": "the line of Ga in the perfect crystal", "shift_eV": {"r²SCAN": 0.75, "HSE06": 0.79, "PBEsol": 0.66}, "agreement_between_methods": "The three methods agree on the sign. They span 0.13 eV, or 18% of their mean size.", "parts_in_r²SCAN_eV": {"initial_state": 0.77, "screening": -0.02}, "alignment_and_images_included_in_r²SCAN_eV": 0.14, "reference_sites_in_r²SCAN": [{"neighbours": "4 As at 2.45 Å", "Bader_charge_e": 0.67}]}], "structure_in_r²SCAN": {"shape": "One B lies on a 4-fold site of Ga, with 4 As at 2.14 to 2.17 Å. One H lies between the sites, with 1 As at 1.54 Å. Those two atoms are 2.83 Å apart. Of the host's other atoms, these have drawn apart: Ga–As from 2.45 to 3.42 Å.", "largest_force_eV_per_Å": 0.02, "triplet_above_the_closed_shell_at_this_structure_and_k_point_eV": 1.44, "nearest_and_most_shifted_atoms": {"columns": "atom, x, y and z (Å from the defect's middle), Bader charge (e), and initial-state shift (eV; As 3d, B 1s and Ga 2p) from its own site in the perfect crystal, or for one of the defect's own atoms from its reference. The initial-state shifts of Ga are rough here, with the d shell frozen, which has moved them by up to 0.6 eV, or more than their size", "rows": ["B1 0.217 -0.999 0.980 +0.24 +0.18", "H2 -0.217 0.999 -0.980 -0.29 –", "As3 -1.196 0.140 -0.156 -0.11 +1.02", "Ga4 0.506 2.235 -2.260 +0.65 +0.71", "As5 -1.048 -2.226 2.205 -0.53 +0.43", "As6 1.463 0.328 2.159 -0.53 +0.46", "As7 1.462 -2.178 -0.348 -0.53 +0.46", "As8 1.681 3.397 -0.516 -0.65 +0.36", "As9 1.682 0.492 -3.419 -0.65 +0.35", "Ga10 -2.610 1.902 0.972 +0.66 +0.36", "Ga11 -2.606 -0.987 -1.926 +0.66 +0.37", "As12 -1.238 3.397 -3.418 -0.66 +0.36", "Ga13 2.991 1.832 0.876 +0.67 +0.36", "Ga14 2.991 -0.898 -1.852 +0.67 +0.36", "Ga15 0.242 -3.723 3.702 +0.67 +0.16", "Ga16 3.001 -0.927 3.671 +0.66 +0.21"]}, "references": {"B_Ga(0)": "One B lies on a 4-fold site of Ga, with 4 As at 2.17 Å."}, "primitive_cell_Å": ["2.8340 -2.8341 0.0000", "-2.8340 0.0000 -2.8340", "2.8340 2.8341 0.0000"], "supercell_matrix": [[3, 6, 3], [3, 0, 3], [3, 0, -3]], "nearest_image_Å": 17}, "run_times": ["r²SCAN relaxation in VASP, with core levels and a triplet's single point, 2 runs (216 to 217 atoms): 1,408 to 1,584 s each on 16 vCPUs (AMD EPYC).", "r²SCAN relaxation of the perfect cell in VASP, with core levels (216 atoms): 655 s on 16 vCPUs (AMD EPYC).", "r²SCAN single point in VASP, and its Bader charges in critic2, 3 runs (216 to 217 atoms): 948 to 976 s each on 16 vCPUs (AMD EPYC, Intel Xeon).", "r²SCAN single points without a core hole and with each, in VASP, from a semilocal warm-up, 5 runs (216 to 217 atoms): 730 to 2,668 s each on 16 vCPUs (AMD EPYC, Intel Xeon).", "HSE06 single point without a core hole, in VASP, from a semilocal warm-up, 5 runs (216 to 217 atoms): 1,531 to 2,735 s each on 16 vCPUs (AMD EPYC, Intel Xeon).", "HSE06 single point with a core hole, in VASP, from a semilocal warm-up, 6 runs (216 to 217 atoms): 1,613 to 3,093 s each on 16 vCPUs (AMD EPYC, Intel Xeon).", "PBEsol single points without a core hole and with each, in VASP, from a semilocal warm-up, 5 runs (216 to 217 atoms): 333 to 630 s each on 16 vCPUs (AMD EPYC).", "PBEsol single point without a core hole, in VASP, from a semilocal warm-up (216 atoms): 140 s on 16 vCPUs (Intel Xeon)."]}